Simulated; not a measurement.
{"formula": "ScTiPd2", "space_group": "Fm-3m", "property": "relaxed structure and formation energy", "method": {"name": "r²SCAN", "program": "dft", "known_error": "On alloys and other crystals with few anions or none in our tests, it missed measured formation enthalpies by 0.05 eV per atom and volumes by 1.5% on average. Its competing phases and elements may have used any of our builds. Put on one zero, their energies agreed within 0.13 meV per atom in nine of ten, but about one magnetic run in fifty ended in another state."}, "notes": ["A learned potential took the relaxation's first steps, and DFT finished it. No distortion of lower symmetry was looked for, except any that an order of spins or orbitals brings, so the crystal may be unstable against one.", "The hull is built from a list of measured and predicted phases of these elements, in the same method. Most of those were relaxed by a learned potential and then loosely by DFT, which in a few left the potential's cell as it was.", "In our tests the cohesive energies of 22 transition metals missed by 0.4 eV per atom on average, and a compound carries its elements' errors in proportion.", "The states at the Fermi level are averaged over about 0.1 eV.", "The formation energy is relative to hcp Sc (ferromagnetic in r²SCAN, unlike the real metal; the moments lower that metal by about 40 meV per Sc atom), ω-Ti (lower in r²SCAN than its usual form) and fcc Pd (ferromagnetic in r²SCAN, unlike the real metal; the moments lower that metal by about 10 meV per Pd atom).", "Our list of phases has no other structure of this formula, so none was compared."], "caution": "Some of these results are doubtful; see the notes after them.", "structure": {"cell": {"a": 6.453}, "sites": [["Sc", "4a", 0, 0, 0], ["Ti", "4b", 0.5, 0.5, 0.5], ["Pd", "8c", 0.25, 0.25, 0.25]], "relaxed_in": "r²SCAN", "before_relaxation": {"source": "a calculated one from the Alexandria database", "space_group": "Fm-3m", "cell": {"a": 6.48}, "sites": [["Sc", "4a", 0, 0, 0], ["Ti", "4b", 0.5, 0.5, 0.5], ["Pd", "8c", 0.25, 0.25, 0.25]]}}, "values": {"formation_energy_eV_per_atom": -0.651, "energy_above_hull_meV_per_atom": 92, "cohesive_energy_eV_per_atom": 4.88, "band_gap_eV": 0.0, "states_at_fermi_level_per_eV_per_atom": 0.95, "unenhanced_sommerfeld_coefficient_mJ_per_K2_per_mol_of_atoms": 2.24, "density_g_per_cm3": 7.56, "volume_Å3_per_atom": 16.79, "magnetic_order": "antiferromagnetic", "kind_of_order_is_decided_in_this_method": true, "net_moment_μB_per_formula_unit": 0.0, "dimensions_of_bonding": 3, "is_polar": false, "nearest_neighbours_Å": {"Sc–Pd": 2.79, "Ti–Pd": 2.79}, "neighbours": {"Sc": "8 Pd at 2.79 Å and 6 Ti at 3.23 Å", "Ti": "8 Pd at 2.79 Å and 6 Sc at 3.23 Å", "Pd": "4 Sc at 2.79 Å, 4 Ti at 2.79 Å and 6 Pd at 3.23 Å"}, "lowest_mixture_of_other_formulas": [{"formula": "Ti2Pd", "space_group": "I4/mmm", "share_of_atoms": 0.375, "formation_energy_eV_per_atom": -0.453, "structure_is_from": "the Materials Project"}, {"formula": "Sc3Pd5", "space_group": "Cmcm", "share_of_atoms": 0.333, "formation_energy_eV_per_atom": -0.917, "structure_is_from": "OQMD"}, {"formula": "Sc3Pd4", "space_group": "R-3", "share_of_atoms": 0.292, "formation_energy_eV_per_atom": -0.918, "structure_is_by_analogy": true}], "energy_above_that_mixture_meV_per_atom": 92}, "notes_on_the_results": {"notes": ["DFT often gives a metal weak moments that the real one lacks, so this one's may not be real.", "In its magnetic order, a distortion strains the crystal by up to 0.6%, which is averaged out in the structure that is given."]}, "run_times": {"relaxation_and_ground_state": ["The learned potential PET-MAD, first guess at the structure, which DFT may not use (4 atoms): 10 s on 4 vCPUs (Intel Xeon).", "r²SCAN single point, 7 runs: from 4 s (4 atoms, 8×8×8 k-mesh, light settings) to 51 s (16 atoms, 128 k-points, spin-polarised, light settings) on 4 vCPUs (Intel Xeon), summing to 1.8 min.", "r²SCAN single point (8 atoms, 1,728 k-points, spin-polarised): 12 s on 16 vCPUs (AMD EPYC).", "r²SCAN relaxation (4 atoms, 8×8×8 k-mesh, spin-polarised, 4 steps): 10 s on 4 vCPUs (Intel Xeon).", "r²SCAN relaxation, 5 runs (spin-polarised): from 5 s to 17 s (both of those: 4 atoms, 3,456 k-points, 4 steps) on 16 vCPUs, summing to 48 s.", "r²SCAN single point with band energies (8 atoms, 1,728 k-points, bands at 180 k-points, spin-polarised): 25 s on 16 vCPUs (Intel Xeon).", "Together these used 31 vCPU-minutes."]}}